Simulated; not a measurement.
{"formula": "ScPuF6", "space_group": "Fm-3m", "property": "relaxed structure and formation energy", "method": {"name": "r²SCAN+U (U = 1 eV on Pu)", "program": "dft", "known_error": "On 18 oxides and halides of Np and Pu in our tests, each left out of the fit of its elements' energies, it missed measured formation enthalpies by 0.04 eV per atom on average, but, partly against estimated enthalpies, it put some halides 0.05 to 0.27 too low."}, "notes": ["A learned potential took the relaxation's first steps, and DFT finished it. No distortion of lower symmetry was looked for, except any that an order of spins or orbitals brings, so the crystal may be unstable against one.", "The values with spin–orbit coupling rest on a further run, with no atom moved and the spins started along c. All the others leave it out.", "The hull is built from a list of measured and predicted phases of these elements, in the same method. Most of those were relaxed by a learned potential and then loosely by DFT, which in a few left the potential's cell as it was.", "The energies of the metals with a U, and of O₂, F₂ and Cl₂, each have a shift that is fitted to measured formation enthalpies.", "The density takes Pu's mass number as 244.", "The formation energy is relative to hcp Sc (ferromagnetic in r²SCAN, unlike the real metal; the moments lower that metal by about 40 meV per Sc atom), Pu's fitted energy and F₂'s fitted energy.", "Our list of phases has no other structure of this formula, so none was compared.", "The moments on plutonium are the spins alone, without the orbital moment, which opposes the spin and is usually as large or larger. The real moments on plutonium, and their order, may be quite different, or they may vanish. With five 5f electrons plutonium's real moment is about 1 μB at most, and with six it is zero, so a larger spin here doesn't mean a larger real moment.", "Plutonium has no stable isotope, so this crystal is radioactive.", "The formation energy isn't corrected for spin–orbit coupling.", "In our tests on NpO₂ and PuO₂, the gap in r²SCAN+U was 0.9 to 1.4 eV too narrow (against the measured gaps in McCleskey et al., J. Appl. Phys. 113, 013515, 2013).", "With spin–orbit coupling a gap in r²SCAN+U is usually too narrow, so it needn't be nearer the real one than the gap without.", "r²SCAN+U can choose the wrong magnetic order, or give one to a crystal that really has none."], "caution": "Some of these results are doubtful; see the notes after them.", "values": {"formation_energy_eV_per_atom": -4.151, "energy_above_hull_meV_per_atom": 99, "band_gap_eV": 2.23, "gap_is_direct": true, "least_direct_gap_eV": 2.23, "density_g_per_cm3": 4.16, "volume_Å3_per_atom": 20.09, "magnetic_order": "ferromagnetic", "kind_of_order_is_decided_in_this_method": false, "net_moment_μB_per_formula_unit": 5.0, "band_gap_with_spin_orbit_eV": 1.96, "dimensions_of_bonding": 3, "is_polar": false, "nearest_neighbours_Å": {"Sc–F": 2.02, "Pu–F": 2.3}, "neighbours": {"Sc": "6 F at 2.02 Å [ScF₆ octahedron]", "Pu": "6 F at 2.30 Å [PuF₆ octahedron]", "F": "1 Sc at 2.02 Å and 1 Pu at 2.30 Å"}, "lowest_mixture_of_other_formulas": [{"formula": "PuF3", "space_group": "P6_3cm", "share_of_atoms": 0.5, "formation_energy_eV_per_atom": -4.229, "structure_is_by_analogy": true}, {"formula": "ScF3", "space_group": "Pm-3m", "share_of_atoms": 0.5, "formation_energy_eV_per_atom": -4.272, "structure_is_from": "the Materials Project"}], "energy_above_that_mixture_meV_per_atom": 99}, "structure": {"cell": {"a": 8.63}, "sites": [["Sc", "4a", 0, 0, 0], ["Pu", "4b", 0.5, 0.5, 0.5], ["F", "24e", 0.2338, 0, 0]], "relaxed_in": "r²SCAN+U (U = 1 eV on Pu)", "before_relaxation": {"source": "a calculated one from the Alexandria database", "space_group": "Fm-3m", "cell": {"a": 8.662}, "sites": [["Sc", "4a", 0, 0, 0], ["Pu", "4b", 0.5, 0.5, 0.5], ["F", "24e", 0.2353, 0, 0]]}}, "notes_on_the_results": {"notes": ["The lowest orders that were compared lie within 1 meV per magnetic atom of each other, so in this method the crystal would order only below about 10 K, if at all, unless other pairs of spins couple more strongly.", "Through its 6 F, Sc shares corners with 6 Pu. Through its 6 F, Pu shares corners with 6 Sc.", "The magnetic order is undecided, since the lowest states are too close to rank with confidence.", "An order of the f orbitals strains the crystal by up to 0.5% and shifts atoms by up to 0.02 Å, which is averaged out in the structure that is given. Before that averaging, Pu has 6 F (4 at 2.28 and 2 at 2.32 Å).", "Occupations of the f shells' natural orbitals, out of 1 for each spin, with U = 1 eV on Pu: Pu, majority 1.00, 0.99 × 4, 0.05 × 2 and minority 0.04 × 2, 0.03, 0.02, 0.01 × 2, 0.00. These 5f orbitals are found without spin–orbit coupling, which would mix them, so the real states are combinations of them.", "The electrons with a U may settle in several states, and this is the lowest that a search found in this cell. The orbitals with a U have less symmetry than the starting structure, and the atoms were free to follow.", "The band gap is direct, at L. Both edges of the gap belong to the majority spin. The valence bands are as high at W, to within 0.01 eV."]}, "run_times": {"relaxation_and_ground_state": ["The learned potential PET-OMat, first guess at the structure, which DFT may not use (8 atoms): 7 s on 4 vCPUs (AMD EPYC).", "r²SCAN+U single point, 16 runs (spin-polarised): from 7 s (8 atoms, 4×4×4 k-mesh) to 67 s (16 atoms, 108 k-points) on 4 vCPUs (Intel Xeon), summing to 6.2 min.", "r²SCAN+U search for the lowest filling of the orbitals, 3 runs (8 atoms, 16 k-points, spin-polarised, light settings): 9 to 26 s each on 4 vCPUs (Intel Xeon), summing to 46 s.", "r²SCAN+U relaxation, 3 runs (8 atoms, spin-polarised): from 47 s (75 k-points, 4 steps) to 2.3 min (75 k-points, 9 steps) on 4 vCPUs (Intel Xeon), summing to 4.1 min.", "r²SCAN+U relaxation (8 atoms, 6×6×6 k-mesh, spin-polarised, 2 steps): 25 s on 16 vCPUs (Intel Xeon).", "r²SCAN+U single point with band energies, 3 runs (8 atoms, spin-polarised): from 28 s (75 k-points, bands at 17 k-points) to 52 s (6×6×6 k-mesh, bands at 37 k-points) on 4 vCPUs (Intel Xeon), summing to 2.1 min.", "r²SCAN+U+SOC single point with band energies (8 atoms, 75 k-points, bands at 17 k-points): 1.9 min on 4 vCPUs (Intel Xeon).", "r²SCAN+U+SOC single point with band energies (8 atoms, 75 k-points, with a search for the band edges over many further k-points): 76 s on 16 vCPUs (Intel Xeon).", "Together these used 88 vCPU-minutes."]}}